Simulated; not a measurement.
{"formula": "SrAcPt2", "space_group": "Amm2", "property": "orbital make-up of the electronic states", "method": {"name": "r²SCAN, with Löwdin's projections of the states", "program": "our DFT code", "known_error": "In our tests on 61 crystals, our DFT code and VASP agreed within 0.05 eV on a centre and 1 point on a share nine times in ten, but another choice of orbitals often changes a share by 10 to 60% of itself, and typically moves a centre by 0.1 eV, or by 0.3 for an early metal's d and 0.7 for a metal's p."}, "notes": ["Our DFT code projects the states on free atoms' orbitals, made orthogonal by Löwdin's method, and our own script averages over energy, so counts and shares are approximate.", "A shell's centre is the mean energy of the middle 80% of its filled states, over all its element's atoms, and its marks are the means around their 10% and 90% points. Its count includes its share of the bonds, so a formally empty shell has one too.", "Energies are from the Fermi level, and states are counted down to −12 eV, or −17 for Ac 6d. A shell may have gaps between its marks, so its centre is a mean and needn't be a level. Weight in a distant band can pull a mark far out, and the centre too.", "Densities of states are of both spins, and are converged to about 5%, except beside narrow peaks and in dips. Those at the Fermi level are averaged over about 0.1 eV, so beside a steep edge they take in its tail.", "The rest of the states lies in shells that aren't named, such as most elements' outer s, or in no orbital, as between the atoms. Most metals' empty p shells aren't projected on, so their neighbours' counts and shares take in part of that weight.", "The empty d shell of Sr is projected on for the shares, and not for the counts.", "The d shells of Sr and Ac are wide enough to take in part of the neighbours' states, so their weight in the filled states and at the Fermi level can be too high.", "The f shell of Ac is empty in the free atom, so its count is mixed in from other states, and its weight in the filled states and at the Fermi level depends much on the projection.", "These states are calculated without spin–orbit coupling, which would split Pt 5d."], "structure": {"cell": {"a": 4.548, "b": 4.172, "c": 11.381}, "sites": [["Sr", "2a", 0, 0, 0], ["Ac", "2b", 0.5, 0, 0.2755], ["Pt", "2a", 0, 0, 0.7212], ["Pt", "2b", 0.5, 0, 0.5573]], "relaxed_in": "r²SCAN", "starting_structure": "a calculated one from the Alexandria database"}, "values": {"filled_shells": {"Ac 6d": {"electrons_per_atom": 2.2, "centre_eV": -2.93, "lower_mark_eV": -4.7, "upper_mark_eV": -0.6}, "Ac 5f": {"electrons_per_atom": 0.4, "centre_eV": -2.65, "lower_mark_eV": -4.3, "upper_mark_eV": -0.7}, "Pt 5d": {"electrons_per_atom": 9.2, "centre_eV": -3.0, "lower_mark_eV": -4.0, "upper_mark_eV": -1.9}}, "states_at_the_fermi_level_per_eV_per_atom": 0.46, "mean_states_per_eV_per_atom_in_ranges_from_the_fermi_level": {"−1.5 to 0 eV": 0.23, "−0.3 to 0 eV": 0.36, "0 to 0.3 eV": 0.56, "0 to 1.5 eV": 0.66}, "shares_at_the_fermi_level_percent": {"Ac 6d": 36, "Sr 4d": 20, "Pt 5d": 12, "Ac 5f": 6, "the rest": 27}, "states_at_the_fermi_level_per_eV_per_atom_of_its_element": {"Sr 4d": 0.38, "Ac 6d": 0.66, "Ac 5f": 0.1, "Pt 5d": 0.11}}, "ground_state": {"method": "r²SCAN", "program": "our DFT code", "energy_above_hull_meV_per_atom": 6, "magnetic_order": "none"}, "notes_on_the_results": {"notes": ["Within 1.5 eV of the Fermi level the density of states, per eV and atom and averaged over about 0.1 eV, is highest (0.93) at the upper end of that range. Within 1.5 eV of the Fermi level it is lowest (0.033) at −1.15 eV."]}, "run_times": {"this_property": ["Our DFT code, r²SCAN single point with density of states, 2 runs (4 atoms, 648 k-points, 4,335-point k-mesh for the density of states): 24 to 30 s each on 16 vCPUs (AMD EPYC).", "Of these, the runs added for the analysis of the shells (methods run: r²SCAN) used 6.4 vCPU-minutes.", "Of these, the runs added for the analysis of the Fermi level (methods run: r²SCAN) used 8.0 vCPU-minutes.", "A calculation may also rest on runs that weren't added for it."]}}